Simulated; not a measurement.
{"material": "amorphous Y₂Zn₂O₅ on GaN", "family": "amorphous insulators on GaN and silicon carbide", "design": {"channel": "GaN", "host": "Zn", "guest": "Y", "share": 0.5, "nitrogen": 0}, "what": "one periodic stack of amorphous Y₂Zn₂O₅ and GaN(0001), with two interfaces", "formula": "Ga120Y26Zn26H18N120O74", "method": "Quenched from the melt with the learned potential PET-MAD, and partly relaxed in r²SCAN with the channel's inner planes held. The barriers use this stack's line-up, HSE06 edges for the channel, and dielectric-dependent PBE0 edges for the vibrating glass. The channel is two mirrored halves, whose backs are capped with hydrogen and face each other across a gap.", "check_against_measurements": {"summary": "Barriers for holes were compared with 18 photoemission values from three groups, mostly of simple oxides on GaN. A change of insulator within one group's values was 0.63 eV off, against 1.03 eV for predicting no change, but among the metal oxides alone it was hardly better than predicting no change. Barriers for electrons failed the same check (1.6 eV off, no better than no change), and oxynitrides, the interface's own dipole and the other properties are unchecked.", "properties": {"barrier for holes": {"bar": "missed, with an error in a change of 0.63 eV, where 0.5 was allowed and predicting no change gives 1.03", "least_change_taken_as_resolved": "0.65 eV"}}, "failed": {"barrier for electrons": "an error in a change of 1.63 eV, against a bar of 0.50 and 1.60 for predicting no change"}}, "known_limit": "Against 12 measured cases on GaN and SiC, ten of this method's conduction edges were within about 0.8 eV, as often high as low. MgO's was about 3 eV too low, and that of an oxide of Al and Ti 1.5 eV too high. So a change in the barrier for electrons between insulators was no better than predicting none.", "caveats": ["By our own rule, a cell is partly crystallised if its cations' strongest Bragg peak is over half a perfect crystal's. Glassy ones have 0.15 to 0.4 of it, and some lie between.", "The hybrid's gaps of these glasses can miss those of real films by about 2 eV either way. Silica's is 9.9 eV against a measured 8.9 (Afanas'ev and Stesmans, 2000), and MgO's barriers on GaN are 2.3 eV for holes and 0.1 for electrons, against a measured 1.2 and 2.8 (Supardan and colleagues, 2019)."], "against_photoemission": "This very pair wasn't compared. In the check's ZnO on GaN, the barrier for holes is 0.71 eV below one group's measured value. This design may miss by another amount.", "quench_ps": 13.8, "partly_crystallised": false, "strongest_bragg_peak_of_the_cations": 0.259, "barriers_ev": {"electrons": 0.182, "holes": 1.2}, "r2scan_gap_at_one_k_point_ev": 1.802, "largest_force_left_ev_angstrom": 0.118, "structure_from_learned_potential": {"lattice_angstrom": [[9.567, 5.524, 0.0], [-9.567, 5.524, 0.0], [0.0, 0.0, 47.562]], "sites_fractional": [["Ga", 0.0022, 0.4971, 0.5885], ["Ga", 0.1673, 0.8259, 0.5891], ["Ga", 0.0059, 0.9994, 0.5916], ["Ga", 0.1642, 0.332, 0.5884], ["Ga", 0.3313, 0.6638, 0.5891], ["Ga", 0.3345, 0.1674, 0.5904], ["Ga", 0.5035, 0.4998, 0.5882], ["Ga", 0.6704, 0.8322, 0.5914], ["Ga", 0.5006, 0.9955, 0.5925], ["Ga", 0.6666, 0.3315, 0.5895], ["Ga", 0.8376, 0.6641, 0.5903], ["Ga", 0.8342, 0.1641, 0.5926], ["N", 0.1673, 0.6629, 0.5749], ["N", 0.3354, 0.9987, 0.5778], ["N", 0.1677, 0.1645, 0.5767], ["N", 0.3344, 0.4985, 0.5757], ["N", 0.5029, 0.8319, 0.5773], ["N", 0.5002, 0.33, 0.576], ["N", 0.6722, 0.6685, 0.5765], ["N", 0.8381, 0.9998, 0.5784], ["N", 0.6665, 0.1628, 0.5778], ["N", 0.8332, 0.4973, 0.5761], ["N", 0.0021, 0.8327, 0.5769], ["N", 0.9957, 0.3271, 0.5758], ["Ga", 0.1668, 0.6662, 0.5346], ["Ga", 0.3343, 0.0, 0.5361], ["Ga", 0.1667, 0.1659, 0.5355], ["Ga", 0.3334, 0.5, 0.5351], ["Ga", 0.5008, 0.8336, 0.536], ["Ga", 0.4999, 0.3325, 0.5351], ["Ga", 0.6679, 0.6677, 0.5355], ["Ga", 0.8343, 0.0005, 0.5364], ["Ga", 0.6668, 0.1657, 0.5362], ["Ga", 0.8332, 0.4998, 0.5353], ["Ga", 0.0001, 0.8335, 0.5357], ["Ga", 0.9987, 0.3319, 0.5353], ["N", 0.0, 0.5, 0.5219], ["N", 0.1667, 0.8333, 0.5219], ["N", 0.0, 0.0, 0.5219], ["N", 0.1667, 0.3333, 0.5219], ["N", 0.3333, 0.6667, 0.5219], ["N", 0.3333, 0.1667, 0.5219], ["N", 0.5, 0.5, 0.5219], ["N", 0.6667, 0.8333, 0.5219], ["N", 0.5, 0.0, 0.5219], ["N", 0.6667, 0.3333, 0.5219], ["N", 0.8333, 0.6667, 0.5219], ["N", 0.8333, 0.1667, 0.5219], ["Ga", 0.0, 0.5, 0.4807], ["Ga", 0.1667, 0.8333, 0.4807], ["Ga", 0.0, 0.0, 0.4807], ["Ga", 0.1667, 0.3333, 0.4807], ["Ga", 0.3333, 0.6667, 0.4807], ["Ga", 0.3333, 0.1667, 0.4807], ["Ga", 0.5, 0.5, 0.4807], ["Ga", 0.6667, 0.8333, 0.4807], ["Ga", 0.5, 0.0, 0.4807], ["Ga", 0.6667, 0.3333, 0.4807], ["Ga", 0.8333, 0.6667, 0.4807], ["Ga", 0.8333, 0.1667, 0.4807], ["N", 0.1667, 0.6667, 0.4672], ["N", 0.3333, 1.0, 0.4672], ["N", 0.1667, 0.1667, 0.4672], ["N", 0.3333, 0.5, 0.4672], ["N", 0.5, 0.8333, 0.4672], ["N", 0.5, 0.3333, 0.4672], ["N", 0.6667, 0.6667, 0.4672], ["N", 0.8333, 1.0, 0.4672], ["N", 0.6667, 0.1667, 0.4672], ["N", 0.8333, 0.5, 0.4672], ["N", 0.0, 0.8333, 0.4672], ["N", 1.0, 0.3333, 0.4672], ["Ga", 0.1667, 0.6667, 0.4261], ["Ga", 0.3333, 1.0, 0.4261], ["Ga", 0.1667, 0.1667, 0.4261], ["Ga", 0.3333, 0.5, 0.4261], ["Ga", 0.5, 0.8333, 0.4261], ["Ga", 0.5, 0.3333, 0.4261], ["Ga", 0.6667, 0.6667, 0.4261], ["Ga", 0.8333, 1.0, 0.4261], ["Ga", 0.6667, 0.1667, 0.4261], ["Ga", 0.8333, 0.5, 0.4261], ["Ga", 0.0, 0.8333, 0.4261], ["Ga", 1.0, 0.3333, 0.4261], ["N", 0.0, 0.5, 0.4126], ["N", 0.1667, 0.8333, 0.4126], ["N", 0.0, 0.0, 0.4126], ["N", 0.1667, 0.3333, 0.4126], ["N", 0.3333, 0.6667, 0.4126], ["N", 0.3333, 0.1667, 0.4126], ["N", 0.5, 0.5, 0.4126], ["N", 0.6667, 0.8333, 0.4126], ["N", 0.5, 0.0, 0.4126], ["N", 0.6667, 0.3333, 0.4126], ["N", 0.8333, 0.6667, 0.4126], ["N", 0.8333, 0.1667, 0.4126], ["Ga", 0.0, 0.5, 0.3715], ["Ga", 0.1667, 0.8333, 0.3715], ["Ga", 0.0, 0.0, 0.3715], ["Ga", 0.1667, 0.3333, 0.3715], ["Ga", 0.3333, 0.6667, 0.3715], ["Ga", 0.3333, 0.1667, 0.3715], ["Ga", 0.5, 0.5, 0.3715], ["Ga", 0.6667, 0.8333, 0.3715], ["Ga", 0.5, 0.0, 0.3715], ["Ga", 0.6667, 0.3333, 0.3715], ["Ga", 0.8333, 0.6667, 0.3715], ["Ga", 0.8333, 0.1667, 0.3715], ["N", 0.1667, 0.6667, 0.358], ["N", 0.3333, 1.0, 0.358], ["N", 0.1667, 0.1667, 0.358], ["N", 0.3333, 0.5, 0.358], ["N", 0.5, 0.8333, 0.358], ["N", 0.5, 0.3333, 0.358], ["N", 0.6667, 0.6667, 0.358], ["N", 0.8333, 1.0, 0.358], ["N", 0.6667, 0.1667, 0.358], ["N", 0.8333, 0.5, 0.358], ["N", 0.0, 0.8333, 0.358], ["N", 1.0, 0.3333, 0.358], ["H", 0.3333, 1.0, 0.3366], ["H", 0.1667, 0.1667, 0.3366], ["H", 0.3333, 0.5, 0.3366], ["H", 0.5, 0.8333, 0.3366], ["H", 0.6667, 0.6667, 0.3366], ["H", 0.6667, 0.1667, 0.3366], ["H", 0.8333, 0.5, 0.3366], ["H", 0.0, 0.8333, 0.3366], ["H", 1.0, 0.3333, 0.3366], ["Ga", 0.0033, 0.5022, 0.9997], ["Ga", 0.1711, 0.8341, 0.0022], ["Ga", 0.0003, 0.0019, 0.0008], ["Ga", 0.1663, 0.3314, 0.998], ["Ga", 0.3364, 0.6631, 0.9996], ["Ga", 0.3402, 0.1724, 0.0042], ["Ga", 0.5041, 0.5001, 0.9993], ["Ga", 0.6687, 0.8319, 0.0003], ["Ga", 0.4988, 0.9982, 1.0], ["Ga", 0.6686, 0.3362, 0.998], ["Ga", 0.8374, 0.6676, 0.0004], ["Ga", 0.8341, 0.1664, 0.9997], ["N", 0.1713, 0.6667, 0.0136], ["N", 0.3367, 0.0009, 0.0146], ["N", 0.1679, 0.1686, 0.0137], ["N", 0.3339, 0.4958, 0.0124], ["N", 0.4999, 0.8325, 0.0133], ["N", 0.5096, 0.3408, 0.0149], ["N", 0.6691, 0.6665, 0.0135], ["N", 0.833, 0.0008, 0.0138], ["N", 0.6661, 0.1668, 0.0119], ["N", 0.8362, 0.5, 0.0134], ["N", 0.0038, 0.8358, 0.0137], ["N", 0.0014, 0.332, 0.0127], ["Ga", 0.1673, 0.666, 0.0546], ["Ga", 0.3342, 0.9998, 0.0553], ["Ga", 0.1662, 0.1674, 0.0547], ["Ga", 0.3334, 0.4989, 0.054], ["Ga", 0.4998, 0.8331, 0.0544], ["Ga", 0.503, 0.3359, 0.0551], ["Ga", 0.6668, 0.6663, 0.0544], ["Ga", 0.833, 0.0002, 0.0547], ["Ga", 0.6666, 0.1673, 0.0539], ["Ga", 0.8335, 0.4996, 0.0542], ["Ga", 0.0001, 0.8335, 0.0547], ["Ga", 0.0005, 0.3331, 0.054], ["N", 0.0, 0.5, 0.0681], ["N", 0.1667, 0.8333, 0.0681], ["N", 0.0, 0.0, 0.0681], ["N", 0.1667, 0.3333, 0.0681], ["N", 0.3333, 0.6667, 0.0681], ["N", 0.3333, 0.1667, 0.0681], ["N", 0.5, 0.5, 0.0681], ["N", 0.6667, 0.8333, 0.0681], ["N", 0.5, 0.0, 0.0681], ["N", 0.6667, 0.3333, 0.0681], ["N", 0.8333, 0.6667, 0.0681], ["N", 0.8333, 0.1667, 0.0681], ["Ga", 0.0, 0.5, 0.1092], ["Ga", 0.1667, 0.8333, 0.1092], ["Ga", 0.0, 0.0, 0.1092], ["Ga", 0.1667, 0.3333, 0.1092], ["Ga", 0.3333, 0.6667, 0.1092], ["Ga", 0.3333, 0.1667, 0.1092], ["Ga", 0.5, 0.5, 0.1092], ["Ga", 0.6667, 0.8333, 0.1092], ["Ga", 0.5, 0.0, 0.1092], ["Ga", 0.6667, 0.3333, 0.1092], ["Ga", 0.8333, 0.6667, 0.1092], ["Ga", 0.8333, 0.1667, 0.1092], ["N", 0.1667, 0.6667, 0.1227], ["N", 0.3333, 1.0, 0.1227], ["N", 0.1667, 0.1667, 0.1227], ["N", 0.3333, 0.5, 0.1227], ["N", 0.5, 0.8333, 0.1227], ["N", 0.5, 0.3333, 0.1227], ["N", 0.6667, 0.6667, 0.1227], ["N", 0.8333, 1.0, 0.1227], ["N", 0.6667, 0.1667, 0.1227], ["N", 0.8333, 0.5, 0.1227], ["N", 0.0, 0.8333, 0.1227], ["N", 1.0, 0.3333, 0.1227], ["Ga", 0.1667, 0.6667, 0.1638], ["Ga", 0.3333, 1.0, 0.1638], ["Ga", 0.1667, 0.1667, 0.1638], ["Ga", 0.3333, 0.5, 0.1638], ["Ga", 0.5, 0.8333, 0.1638], ["Ga", 0.5, 0.3333, 0.1638], ["Ga", 0.6667, 0.6667, 0.1638], ["Ga", 0.8333, 1.0, 0.1638], ["Ga", 0.6667, 0.1667, 0.1638], ["Ga", 0.8333, 0.5, 0.1638], ["Ga", 0.0, 0.8333, 0.1638], ["Ga", 1.0, 0.3333, 0.1638], ["N", 0.0, 0.5, 0.1773], ["N", 0.1667, 0.8333, 0.1773], ["N", 0.0, 0.0, 0.1773], ["N", 0.1667, 0.3333, 0.1773], ["N", 0.3333, 0.6667, 0.1773], ["N", 0.3333, 0.1667, 0.1773], ["N", 0.5, 0.5, 0.1773], ["N", 0.6667, 0.8333, 0.1773], ["N", 0.5, 0.0, 0.1773], ["N", 0.6667, 0.3333, 0.1773], ["N", 0.8333, 0.6667, 0.1773], ["N", 0.8333, 0.1667, 0.1773], ["Ga", 0.0, 0.5, 0.2184], ["Ga", 0.1667, 0.8333, 0.2184], ["Ga", 0.0, 0.0, 0.2184], ["Ga", 0.1667, 0.3333, 0.2184], ["Ga", 0.3333, 0.6667, 0.2184], ["Ga", 0.3333, 0.1667, 0.2184], ["Ga", 0.5, 0.5, 0.2184], ["Ga", 0.6667, 0.8333, 0.2184], ["Ga", 0.5, 0.0, 0.2184], ["Ga", 0.6667, 0.3333, 0.2184], ["Ga", 0.8333, 0.6667, 0.2184], ["Ga", 0.8333, 0.1667, 0.2184], ["N", 0.1667, 0.6667, 0.2319], ["N", 0.3333, 1.0, 0.2319], ["N", 0.1667, 0.1667, 0.2319], ["N", 0.3333, 0.5, 0.2319], ["N", 0.5, 0.8333, 0.2319], ["N", 0.5, 0.3333, 0.2319], ["N", 0.6667, 0.6667, 0.2319], ["N", 0.8333, 1.0, 0.2319], ["N", 0.6667, 0.1667, 0.2319], ["N", 0.8333, 0.5, 0.2319], ["N", 0.0, 0.8333, 0.2319], ["N", 1.0, 0.3333, 0.2319], ["H", 0.3333, 1.0, 0.2533], ["H", 0.1667, 0.1667, 0.2533], ["H", 0.3333, 0.5, 0.2533], ["H", 0.5, 0.8333, 0.2533], ["H", 0.6667, 0.6667, 0.2533], ["H", 0.6667, 0.1667, 0.2533], ["H", 0.8333, 0.5, 0.2533], ["H", 0.0, 0.8333, 0.2533], ["H", 1.0, 0.3333, 0.2533], ["O", 0.1589, 0.8016, 0.6274], ["O", 0.4645, 0.74, 0.6856], ["O", 0.9885, 0.1142, 0.9], ["O", 0.1902, 0.8486, 0.9628], ["O", 0.9667, 0.0104, 0.7462], ["Zn", 0.796, 0.4348, 0.7693], ["Zn", 0.8022, 0.9719, 0.8908], ["Y", 0.0216, 0.8532, 0.9402], ["O", 0.2679, 0.9187, 0.7949], ["O", 0.8298, 0.1703, 0.6321], ["O", 0.9914, 0.0038, 0.9622], ["O", 0.8162, 0.2999, 0.8176], ["Y", 0.6277, 0.7243, 0.8315], ["Zn", 0.623, 0.4517, 0.8796], ["O", 0.5578, 0.0271, 0.7946], ["O", 0.1609, 0.321, 0.9575], ["O", 0.2221, 0.0627, 0.9227], ["Y", 0.1262, 0.968, 0.7211], ["O", 0.2168, 0.2502, 0.8594], ["O", 0.8712, 0.5114, 0.7312], ["O", 0.967, 0.5575, 0.785], ["O", 0.0215, 0.8148, 0.8944], ["Zn", 0.6335, 0.7606, 0.7022], ["O", 0.8291, 0.1637, 0.9594], ["Zn", 0.6106, 0.171, 0.824], ["O", 0.1851, 0.6543, 0.6979], ["O", 0.2963, 0.4459, 0.729], ["O", 0.3857, 0.2015, 0.9676], ["Zn", 0.8405, 0.342, 0.6431], ["O", 0.8039, 0.8554, 0.8615], ["Y", 0.4217, 0.0947, 0.7679], ["Y", 0.13, 0.7147, 0.8728], ["Y", 0.7956, 0.1482, 0.7801], ["O", 0.6607, 0.3337, 0.6292], ["Y", 0.1649, 0.0474, 0.8791], ["O", 0.9843, 0.7791, 0.6864], ["O", 0.057, 0.4213, 0.8557], ["Y", 0.1036, 0.6617, 0.7438], ["Zn", 0.2925, 0.027, 0.8282], ["O", 0.6001, 0.0779, 0.6858], ["Zn", 0.3713, 0.4152, 0.8754], ["O", 0.0243, 0.2911, 0.7812], ["Y", 0.7345, 0.2849, 0.7125], ["Zn", 0.351, 0.044, 0.9469], ["Y", 0.4877, 0.4462, 0.7059], ["O", 0.8231, 0.1698, 0.7329], ["Y", 0.1572, 0.4961, 0.9303], ["O", 0.3299, 0.3863, 0.7871], ["O", 0.655, 0.8289, 0.9622], ["Zn", 0.8313, 0.7117, 0.8811], ["Y", 0.0646, 0.4607, 0.8087], ["O", 0.0887, 0.1338, 0.6983], ["Zn", 0.7107, 0.0304, 0.6586], ["O", 0.9459, 0.3663, 0.9086], ["Y", 0.3452, 0.3066, 0.9347], ["Zn", 0.4931, 0.801, 0.6438], ["O", 0.5515, 0.3044, 0.6938], ["Y", 0.4996, 0.1651, 0.6569], ["O", 0.155, 0.6874, 0.8295], ["O", 0.3254, 0.1608, 0.6304], ["O", 0.5186, 0.5021, 0.8466], ["O", 0.6782, 0.6109, 0.6819], ["Y", 0.8048, 0.8213, 0.7662], ["Zn", 0.4114, 0.353, 0.8185], ["O", 0.1647, 0.3377, 0.6266], ["O", 0.0881, 0.9514, 0.8351], ["Zn", 0.6946, 0.5217, 0.9442], ["Y", 0.0392, 0.7694, 0.8024], ["O", 0.8414, 0.6591, 0.6295], ["Y", 0.3853, 0.8868, 0.6973], ["O", 0.6914, 0.3561, 0.9588], ["O", 0.6263, 0.9064, 0.9088], ["O", 0.0131, 0.7962, 0.7559], ["O", 0.8183, 0.5313, 0.8693], ["Zn", 0.284, 0.5515, 0.696], ["Y", 0.8357, 0.3439, 0.8661], ["O", 0.0031, 0.4926, 0.6264], ["O", 0.6392, 0.1411, 0.8645], ["Zn", 0.319, 0.7994, 0.9448], ["O", 0.3266, 0.6571, 0.6281], ["Y", 0.0499, 0.6394, 0.6591], ["O", 0.8562, 0.4446, 0.6773], ["O", 0.6795, 0.6188, 0.9093], ["O", 0.3397, 0.6506, 0.9601], ["O", 0.028, 0.9986, 0.6322], ["O", 0.822, 0.7388, 0.8068], ["Zn", 0.9896, 0.1529, 0.9417], ["Y", 0.1558, 0.2478, 0.7535], ["Zn", 0.8321, 0.5961, 0.7005], ["O", 0.4593, 0.3148, 0.8966], ["O", 0.0182, 0.5012, 0.9617], ["O", 0.8161, 0.9794, 0.7992], ["O", 0.2707, 0.7283, 0.9067], ["Y", 0.5304, 0.6741, 0.9306], ["O", 0.4838, 0.9832, 0.9588], ["Y", 0.1754, 0.208, 0.6571], ["O", 0.5076, 0.5002, 0.6265], ["Zn", 0.3431, 0.5, 0.6383], ["Zn", 0.193, 0.9658, 0.6438], ["O", 0.2805, 0.148, 0.7463], ["Zn", 0.902, 0.0766, 0.7134], ["Zn", 0.0712, 0.2789, 0.8738], ["O", 0.544, 0.74, 0.7926], ["O", 0.4482, 0.2009, 0.8153], ["O", 0.6791, 0.8439, 0.631], ["Y", 0.4864, 0.9359, 0.8783], ["O", 0.7773, 0.9349, 0.6864], ["O", 0.612, 0.6591, 0.737], ["Zn", 0.6633, 0.9947, 0.9466], ["O", 0.3032, 0.8977, 0.7364], ["O", 0.5023, 0.9843, 0.6321], ["Y", 0.3876, 0.8103, 0.8061], ["O", 0.3296, 0.4219, 0.6757], ["Zn", 0.6646, 0.506, 0.6445], ["Y", 0.4101, 0.5782, 0.7647], ["Zn", 0.9237, 0.9502, 0.8252], ["O", 0.2875, 0.0036, 0.6799], ["O", 0.2477, 0.6317, 0.7755], ["O", 0.6466, 0.2651, 0.7579], ["O", 0.336, 0.4863, 0.9101], ["O", 0.5119, 0.5019, 0.9597], ["O", 0.2951, 0.9454, 0.866], ["Y", 0.8506, 0.8266, 0.6562], ["O", 0.8523, 0.6785, 0.9619], ["Zn", 0.8471, 0.3477, 0.9436], ["O", 0.4844, 0.802, 0.847]]}, "structure_after_r2scan": {"lattice_angstrom": [[9.567, 5.524, 0.0], [-9.567, 5.524, 0.0], [0.0, 0.0, 47.562]], "sites_fractional": [["Ga", 0.9985, 0.4954, 0.5892], ["Ga", 0.1638, 0.8226, 0.5891], ["Ga", 0.0012, 0.9969, 0.5902], ["Ga", 0.1614, 0.3306, 0.5877], ["Ga", 0.3288, 0.661, 0.5889], ["Ga", 0.3303, 0.1652, 0.5894], ["Ga", 0.4989, 0.4971, 0.5889], ["Ga", 0.6666, 0.8307, 0.5916], ["Ga", 0.4977, 0.9939, 0.5922], ["Ga", 0.6629, 0.3311, 0.5898], ["Ga", 0.8342, 0.6642, 0.592], ["Ga", 0.8306, 0.163, 0.5927], ["N", 0.1642, 0.66, 0.5751], ["N", 0.3318, 0.996, 0.5776], ["N", 0.1642, 0.163, 0.5759], ["N", 0.332, 0.4966, 0.5754], ["N", 0.4998, 0.8303, 0.5772], ["N", 0.497, 0.329, 0.5759], ["N", 0.6687, 0.6662, 0.5772], ["N", 0.8336, 0.9985, 0.5781], ["N", 0.6637, 0.1625, 0.5779], ["N", 0.8302, 0.498, 0.5768], ["N", 0.9987, 0.8294, 0.5768], ["N", 0.9923, 0.3264, 0.5759], ["Ga", 0.1663, 0.6657, 0.5348], ["Ga", 0.3338, 0.9995, 0.536], ["Ga", 0.1663, 0.166, 0.5351], ["Ga", 0.3335, 0.4999, 0.5349], ["Ga", 0.5005, 0.8335, 0.536], ["Ga", 0.4998, 0.3328, 0.5352], ["Ga", 0.6678, 0.6674, 0.536], ["Ga", 0.8334, 0.0004, 0.5363], ["Ga", 0.6665, 0.1659, 0.5363], ["Ga", 0.8328, 0.5003, 0.5358], ["Ga", 0.9992, 0.8325, 0.5357], ["Ga", 0.9981, 0.332, 0.5353], ["N", 0.0, 0.5, 0.5219], ["N", 0.1667, 0.8333, 0.5219], ["N", 0.0, 0.0, 0.5219], ["N", 0.1667, 0.3333, 0.5219], ["N", 0.3333, 0.6667, 0.5219], ["N", 0.3333, 0.1667, 0.5219], ["N", 0.5, 0.5, 0.5219], ["N", 0.6667, 0.8333, 0.5219], ["N", 0.5, 0.0, 0.5219], ["N", 0.6667, 0.3333, 0.5219], ["N", 0.8333, 0.6667, 0.5219], ["N", 0.8333, 0.1667, 0.5219], ["Ga", 0.0, 0.5, 0.4807], ["Ga", 0.1667, 0.8333, 0.4807], ["Ga", 0.0, 0.0, 0.4807], ["Ga", 0.1667, 0.3333, 0.4807], ["Ga", 0.3333, 0.6667, 0.4807], ["Ga", 0.3333, 0.1667, 0.4807], ["Ga", 0.5, 0.5, 0.4807], ["Ga", 0.6667, 0.8333, 0.4807], ["Ga", 0.5, 0.0, 0.4807], ["Ga", 0.6667, 0.3333, 0.4807], ["Ga", 0.8333, 0.6667, 0.4807], ["Ga", 0.8333, 0.1667, 0.4807], ["N", 0.1667, 0.6667, 0.4672], ["N", 0.3333, 1.0, 0.4672], ["N", 0.1667, 0.1667, 0.4672], ["N", 0.3333, 0.5, 0.4672], ["N", 0.5, 0.8333, 0.4672], ["N", 0.5, 0.3333, 0.4672], ["N", 0.6667, 0.6667, 0.4672], ["N", 0.8333, 1.0, 0.4672], ["N", 0.6667, 0.1667, 0.4672], ["N", 0.8333, 0.5, 0.4672], ["N", 0.0, 0.8333, 0.4672], ["N", 1.0, 0.3333, 0.4672], ["Ga", 0.1667, 0.6667, 0.4261], ["Ga", 0.3333, 1.0, 0.4261], ["Ga", 0.1667, 0.1667, 0.4261], ["Ga", 0.3333, 0.5, 0.4261], ["Ga", 0.5, 0.8333, 0.4261], ["Ga", 0.5, 0.3333, 0.4261], ["Ga", 0.6667, 0.6667, 0.4261], ["Ga", 0.8333, 1.0, 0.4261], ["Ga", 0.6667, 0.1667, 0.4261], ["Ga", 0.8333, 0.5, 0.4261], ["Ga", 0.0, 0.8333, 0.4261], ["Ga", 1.0, 0.3333, 0.4261], ["N", 0.0, 0.5, 0.4126], ["N", 0.1667, 0.8333, 0.4126], ["N", 0.0, 0.0, 0.4126], ["N", 0.1667, 0.3333, 0.4126], ["N", 0.3333, 0.6667, 0.4126], ["N", 0.3333, 0.1667, 0.4126], ["N", 0.5, 0.5, 0.4126], ["N", 0.6667, 0.8333, 0.4126], ["N", 0.5, 0.0, 0.4126], ["N", 0.6667, 0.3333, 0.4126], ["N", 0.8333, 0.6667, 0.4126], ["N", 0.8333, 0.1667, 0.4126], ["Ga", 0.0, 0.5, 0.3715], ["Ga", 0.1667, 0.8333, 0.3715], ["Ga", 0.0, 0.0, 0.3715], ["Ga", 0.1667, 0.3333, 0.3715], ["Ga", 0.3333, 0.6667, 0.3715], ["Ga", 0.3333, 0.1667, 0.3715], ["Ga", 0.5, 0.5, 0.3715], ["Ga", 0.6667, 0.8333, 0.3715], ["Ga", 0.5, 0.0, 0.3715], ["Ga", 0.6667, 0.3333, 0.3715], ["Ga", 0.8333, 0.6667, 0.3715], ["Ga", 0.8333, 0.1667, 0.3715], ["N", 0.1667, 0.6667, 0.358], ["N", 0.3333, 1.0, 0.358], ["N", 0.1667, 0.1667, 0.358], ["N", 0.3333, 0.5, 0.358], ["N", 0.5, 0.8333, 0.358], ["N", 0.5, 0.3333, 0.358], ["N", 0.6667, 0.6667, 0.358], ["N", 0.8333, 1.0, 0.358], ["N", 0.6667, 0.1667, 0.358], ["N", 0.8333, 0.5, 0.358], ["N", 0.0, 0.8333, 0.358], ["N", 1.0, 0.3333, 0.358], ["H", 0.3333, 1.0, 0.3366], ["H", 0.1667, 0.1667, 0.3366], ["H", 0.3333, 0.5, 0.3366], ["H", 0.5, 0.8333, 0.3366], ["H", 0.6667, 0.6667, 0.3366], ["H", 0.6667, 0.1667, 0.3366], ["H", 0.8333, 0.5, 0.3366], ["H", 0.0, 0.8333, 0.3366], ["H", 1.0, 0.3333, 0.3366], ["Ga", 0.0026, 0.5046, 0.9993], ["Ga", 0.1702, 0.8373, 0.002], ["Ga", 0.0003, 0.0053, 0.001], ["Ga", 0.1663, 0.3345, 0.9977], ["Ga", 0.3362, 0.6666, 0.9994], ["Ga", 0.3405, 0.176, 0.0041], ["Ga", 0.5045, 0.5037, 0.9992], ["Ga", 0.6689, 0.836, 0.0001], ["Ga", 0.4978, 0.0011, 0.9998], ["Ga", 0.6695, 0.3398, 0.997], ["Ga", 0.8372, 0.6704, 0.0001], ["Ga", 0.834, 0.1701, 0.9992], ["N", 0.1708, 0.6695, 0.0133], ["N", 0.3363, 0.0041, 0.0146], ["N", 0.1684, 0.172, 0.0136], ["N", 0.334, 0.4991, 0.0123], ["N", 0.4998, 0.8356, 0.0132], ["N", 0.5109, 0.3442, 0.0146], ["N", 0.6694, 0.6703, 0.0133], ["N", 0.8331, 0.0047, 0.0136], ["N", 0.6661, 0.1701, 0.0115], ["N", 0.8361, 0.5027, 0.0131], ["N", 0.0031, 0.8386, 0.0137], ["N", 0.0014, 0.3349, 0.0125], ["Ga", 0.1671, 0.6664, 0.0545], ["Ga", 0.3341, 0.0002, 0.0553], ["Ga", 0.1663, 0.1679, 0.0547], ["Ga", 0.3332, 0.4993, 0.0539], ["Ga", 0.4998, 0.8335, 0.0543], ["Ga", 0.5034, 0.3364, 0.0549], ["Ga", 0.6669, 0.6668, 0.0543], ["Ga", 0.8328, 0.0007, 0.0546], ["Ga", 0.6666, 0.1678, 0.0537], ["Ga", 0.8333, 0.4999, 0.054], ["Ga", 0.9999, 0.8338, 0.0547], ["Ga", 0.0005, 0.3334, 0.0539], ["N", 0.0, 0.5, 0.0681], ["N", 0.1667, 0.8333, 0.0681], ["N", 0.0, 0.0, 0.0681], ["N", 0.1667, 0.3333, 0.0681], ["N", 0.3333, 0.6667, 0.0681], ["N", 0.3333, 0.1667, 0.0681], ["N", 0.5, 0.5, 0.0681], ["N", 0.6667, 0.8333, 0.0681], ["N", 0.5, 0.0, 0.0681], ["N", 0.6667, 0.3333, 0.0681], ["N", 0.8333, 0.6667, 0.0681], ["N", 0.8333, 0.1667, 0.0681], ["Ga", 0.0, 0.5, 0.1092], ["Ga", 0.1667, 0.8333, 0.1092], ["Ga", 0.0, 0.0, 0.1092], ["Ga", 0.1667, 0.3333, 0.1092], ["Ga", 0.3333, 0.6667, 0.1092], ["Ga", 0.3333, 0.1667, 0.1092], ["Ga", 0.5, 0.5, 0.1092], ["Ga", 0.6667, 0.8333, 0.1092], ["Ga", 0.5, 0.0, 0.1092], ["Ga", 0.6667, 0.3333, 0.1092], ["Ga", 0.8333, 0.6667, 0.1092], ["Ga", 0.8333, 0.1667, 0.1092], ["N", 0.1667, 0.6667, 0.1227], ["N", 0.3333, 1.0, 0.1227], ["N", 0.1667, 0.1667, 0.1227], ["N", 0.3333, 0.5, 0.1227], ["N", 0.5, 0.8333, 0.1227], ["N", 0.5, 0.3333, 0.1227], ["N", 0.6667, 0.6667, 0.1227], ["N", 0.8333, 1.0, 0.1227], ["N", 0.6667, 0.1667, 0.1227], ["N", 0.8333, 0.5, 0.1227], ["N", 0.0, 0.8333, 0.1227], ["N", 1.0, 0.3333, 0.1227], ["Ga", 0.1667, 0.6667, 0.1638], ["Ga", 0.3333, 1.0, 0.1638], ["Ga", 0.1667, 0.1667, 0.1638], ["Ga", 0.3333, 0.5, 0.1638], ["Ga", 0.5, 0.8333, 0.1638], ["Ga", 0.5, 0.3333, 0.1638], ["Ga", 0.6667, 0.6667, 0.1638], ["Ga", 0.8333, 1.0, 0.1638], ["Ga", 0.6667, 0.1667, 0.1638], ["Ga", 0.8333, 0.5, 0.1638], ["Ga", 0.0, 0.8333, 0.1638], ["Ga", 1.0, 0.3333, 0.1638], ["N", 0.0, 0.5, 0.1773], ["N", 0.1667, 0.8333, 0.1773], ["N", 0.0, 0.0, 0.1773], ["N", 0.1667, 0.3333, 0.1773], ["N", 0.3333, 0.6667, 0.1773], ["N", 0.3333, 0.1667, 0.1773], ["N", 0.5, 0.5, 0.1773], ["N", 0.6667, 0.8333, 0.1773], ["N", 0.5, 0.0, 0.1773], ["N", 0.6667, 0.3333, 0.1773], ["N", 0.8333, 0.6667, 0.1773], ["N", 0.8333, 0.1667, 0.1773], ["Ga", 0.0, 0.5, 0.2184], ["Ga", 0.1667, 0.8333, 0.2184], ["Ga", 0.0, 0.0, 0.2184], ["Ga", 0.1667, 0.3333, 0.2184], ["Ga", 0.3333, 0.6667, 0.2184], ["Ga", 0.3333, 0.1667, 0.2184], ["Ga", 0.5, 0.5, 0.2184], ["Ga", 0.6667, 0.8333, 0.2184], ["Ga", 0.5, 0.0, 0.2184], ["Ga", 0.6667, 0.3333, 0.2184], ["Ga", 0.8333, 0.6667, 0.2184], ["Ga", 0.8333, 0.1667, 0.2184], ["N", 0.1667, 0.6667, 0.2319], ["N", 0.3333, 1.0, 0.2319], ["N", 0.1667, 0.1667, 0.2319], ["N", 0.3333, 0.5, 0.2319], ["N", 0.5, 0.8333, 0.2319], ["N", 0.5, 0.3333, 0.2319], ["N", 0.6667, 0.6667, 0.2319], ["N", 0.8333, 1.0, 0.2319], ["N", 0.6667, 0.1667, 0.2319], ["N", 0.8333, 0.5, 0.2319], ["N", 0.0, 0.8333, 0.2319], ["N", 1.0, 0.3333, 0.2319], ["H", 0.3333, 1.0, 0.2533], ["H", 0.1667, 0.1667, 0.2533], ["H", 0.3333, 0.5, 0.2533], ["H", 0.5, 0.8333, 0.2533], ["H", 0.6667, 0.6667, 0.2533], ["H", 0.6667, 0.1667, 0.2533], ["H", 0.8333, 0.5, 0.2533], ["H", 0.0, 0.8333, 0.2533], ["H", 1.0, 0.3333, 0.2533], ["O", 0.1504, 0.7938, 0.6275], ["O", 0.434, 0.7283, 0.6854], ["O", 0.9808, 0.1143, 0.9002], ["O", 0.1875, 0.8559, 0.9627], ["O", 0.9628, 0.026, 0.744], ["Zn", 0.7771, 0.4235, 0.7728], ["Zn", 0.7923, 0.977, 0.8909], ["Y", 0.0179, 0.8589, 0.9399], ["O", 0.2365, 0.9179, 0.7933], ["O", 0.8203, 0.1658, 0.6324], ["O", 0.9925, 0.0099, 0.9624], ["O", 0.7638, 0.3164, 0.8115], ["Y", 0.6053, 0.7282, 0.8312], ["Zn", 0.6162, 0.4675, 0.8783], ["O", 0.5248, 0.0313, 0.7943], ["O", 0.1601, 0.3271, 0.9572], ["O", 0.2211, 0.0714, 0.9218], ["Y", 0.1067, 0.9688, 0.7187], ["O", 0.2086, 0.2625, 0.8589], ["O", 0.8435, 0.5021, 0.733], ["O", 0.9621, 0.5622, 0.7844], ["O", 0.0121, 0.827, 0.8942], ["Zn", 0.6001, 0.736, 0.7012], ["O", 0.8285, 0.1708, 0.9586], ["Zn", 0.569, 0.1838, 0.8216], ["O", 0.1594, 0.6505, 0.698], ["O", 0.2629, 0.4403, 0.7309], ["O", 0.3825, 0.2068, 0.9673], ["Zn", 0.8271, 0.3361, 0.6437], ["O", 0.7853, 0.8617, 0.8606], ["Y", 0.3926, 0.0965, 0.7653], ["Y", 0.1229, 0.7307, 0.8727], ["Y", 0.7576, 0.1444, 0.7783], ["O", 0.6511, 0.3331, 0.6293], ["Y", 0.1545, 0.0567, 0.8788], ["O", 0.9606, 0.7691, 0.6895], ["O", 0.0142, 0.3762, 0.8468], ["Y", 0.0736, 0.6616, 0.7426], ["Zn", 0.2627, 0.0286, 0.826], ["O", 0.574, 0.07, 0.6856], ["Zn", 0.3626, 0.4256, 0.8768], ["O", 0.9811, 0.2995, 0.7765], ["Y", 0.7088, 0.2776, 0.7124], ["Zn", 0.3448, 0.0486, 0.9468], ["Y", 0.4499, 0.4164, 0.7092], ["O", 0.7842, 0.147, 0.7319], ["Y", 0.1556, 0.5061, 0.9298], ["O", 0.2673, 0.4009, 0.7927], ["O", 0.6572, 0.8395, 0.9619], ["Zn", 0.8238, 0.7248, 0.8796], ["Y", 0.0798, 0.4713, 0.8044], ["O", 0.0207, 0.0655, 0.6874], ["Zn", 0.6856, 0.0257, 0.6577], ["O", 0.9531, 0.3822, 0.9051], ["Y", 0.3452, 0.3154, 0.9349], ["Zn", 0.484, 0.7922, 0.6443], ["O", 0.5262, 0.2921, 0.6934], ["Y", 0.4852, 0.1632, 0.6558], ["O", 0.1396, 0.6848, 0.8301], ["O", 0.3134, 0.1551, 0.629], ["O", 0.4979, 0.5088, 0.8464], ["O", 0.6451, 0.5905, 0.6845], ["Y", 0.7945, 0.827, 0.7642], ["Zn", 0.3496, 0.3459, 0.8224], ["O", 0.158, 0.3349, 0.6257], ["O", 0.0644, 0.9521, 0.836], ["Zn", 0.6938, 0.5285, 0.9434], ["Y", 0.0123, 0.7614, 0.8026], ["O", 0.8358, 0.6661, 0.6319], ["Y", 0.3611, 0.8827, 0.6963], ["O", 0.6934, 0.3625, 0.9577], ["O", 0.6167, 0.9179, 0.9083], ["O", 0.9849, 0.7982, 0.756], ["O", 0.8102, 0.5464, 0.8666], ["Zn", 0.2582, 0.545, 0.6966], ["Y", 0.8169, 0.3544, 0.8581], ["O", 0.9894, 0.4889, 0.6271], ["O", 0.6213, 0.1557, 0.8611], ["Zn", 0.3165, 0.8062, 0.9447], ["O", 0.322, 0.6507, 0.6275], ["Y", 0.0219, 0.6357, 0.6592], ["O", 0.8347, 0.4373, 0.678], ["O", 0.6772, 0.6294, 0.9092], ["O", 0.3393, 0.6584, 0.9599], ["O", 0.0191, 0.9945, 0.6298], ["O", 0.8008, 0.745, 0.806], ["Zn", 0.9893, 0.1583, 0.9421], ["Y", 0.1271, 0.2502, 0.7564], ["Zn", 0.8024, 0.5865, 0.7024], ["O", 0.457, 0.3286, 0.8965], ["O", 0.0142, 0.5035, 0.9612], ["O", 0.8027, 0.9877, 0.7964], ["O", 0.2554, 0.733, 0.9071], ["Y", 0.53, 0.6834, 0.9309], ["O", 0.4797, 0.9889, 0.9588], ["Y", 0.1606, 0.1986, 0.6552], ["O", 0.4951, 0.4903, 0.6272], ["Zn", 0.3333, 0.4939, 0.6402], ["Zn", 0.179, 0.9602, 0.6417], ["O", 0.276, 0.1794, 0.7412], ["Zn", 0.8693, 0.0622, 0.7115], ["Zn", 0.0467, 0.2754, 0.8738], ["O", 0.5158, 0.7434, 0.7935], ["O", 0.4049, 0.2082, 0.8124], ["O", 0.6719, 0.8415, 0.6311], ["Y", 0.4794, 0.9537, 0.8775], ["O", 0.7341, 0.9165, 0.6864], ["O", 0.5889, 0.6562, 0.7387], ["Zn", 0.6593, 0.0034, 0.9463], ["O", 0.2751, 0.907, 0.7346], ["O", 0.4969, 0.9825, 0.6318], ["Y", 0.3654, 0.8175, 0.8061], ["O", 0.301, 0.405, 0.6777], ["Zn", 0.6559, 0.5101, 0.6464], ["Y", 0.3903, 0.5842, 0.7646], ["Zn", 0.9006, 0.951, 0.824], ["O", 0.2656, 0.0013, 0.6785], ["O", 0.2367, 0.6482, 0.7729], ["O", 0.6188, 0.2567, 0.7563], ["O", 0.3353, 0.4983, 0.9111], ["O", 0.5119, 0.5091, 0.9596], ["O", 0.2832, 0.9541, 0.8644], ["Y", 0.8522, 0.8489, 0.6589], ["O", 0.8512, 0.6835, 0.9617], ["Zn", 0.8486, 0.3547, 0.9409], ["O", 0.4691, 0.814, 0.8471]]}, "definitions": "The barrier for holes is the channel's valence edge less the insulator's, and that for electrons is the insulator's conduction edge less the channel's. By our own rule, the glass's valence edge passes over one filled level for every 20 anions, which in oxides usually puts it 0.2 to 0.7 eV under the highest, and with nitrogen can put it further. Its conduction edge passes over up to as many empty levels that are spread over fewer than ten atoms.", "run_times": ["r²SCAN and HSE06 on the channel's crystal (4 atoms): 11 s on 16 vCPUs (Intel Xeon).", "melt, quench and vibrations of the glass with PET-MAD, 6 runs (117 atoms): 1,657 to 2,624 s each on 4 vCPUs (AMD EPYC).", "r²SCAN relaxation of the glass in the DFT code, 6 runs (117 atoms): 136 to 1,255 s each on 16 vCPUs (AMD EPYC, Intel Xeon).", "levels of the glass in the DFT code, once with HSE06 and twice with dielectric-dependent PBE0, 6 runs (117 atoms): 314 to 1,320 s each on 16 vCPUs (AMD EPYC, Intel Xeon).", "melt and quench of the insulator on the channel with PET-MAD, 10 runs (294 atoms): 1,247 to 6,400 s each on 16 vCPUs (AMD EPYC, Intel Xeon).", "r²SCAN relaxation of the stack in the DFT code, 10 runs (384 atoms): 388 to 863 s each on 16 vCPUs (Intel Xeon)."]}